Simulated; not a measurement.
{"formula": "NaMgMoF6", "space_group": "P-31c", "property": "relaxed structure and formation energy", "method": {"name": "r²SCAN+U (U = 2.7 eV on Mo)", "program": "dft", "known_error": "On oxides and halides with a U in our tests, it missed measured formation enthalpies by 0.03 eV per atom and volumes by 1% on average. Its competing phases and elements may have used any of our builds. Put on one zero, their energies agreed within 0.13 meV per atom in nine of ten, but about one magnetic run in fifty ended in another state."}, "notes": ["A learned potential took the relaxation's first steps, and DFT finished it. No distortion of lower symmetry was looked for, except any that an order of spins or orbitals brings, so the crystal may be unstable against one.", "The hull is built from a list of measured and predicted phases of these elements, in the same method. Most of those were relaxed by a learned potential and then loosely by DFT, which in a few left the potential's cell as it was.", "The energies of the metals with a U, and of O₂, F₂ and Cl₂, each have a shift that is fitted to measured formation enthalpies.", "In our tests on fluorides of Cr and Co, the method favoured the metal's higher valence by about 0.2 eV per metal atom, which bears on the energy above the hull.", "The formation energy is relative to bcc Na, hcp Mg, Mo's fitted energy and F₂'s fitted energy.", "Our list of phases has no other structure of this formula, so none was compared.", "The gap in r²SCAN+U may be too narrow, but a U on Mo or W can also open a gap in a crystal that is really a metal.", "r²SCAN+U can choose the wrong magnetic order, or give one to a crystal that really has none."], "caution": "Some of these results are doubtful; see the notes after them.", "values": {"formation_energy_eV_per_atom": -3.189, "energy_above_hull_meV_per_atom": 21, "band_gap_eV": 4.99, "gap_is_direct": true, "least_direct_gap_eV": 4.99, "density_g_per_cm3": 3.61, "volume_Å3_per_atom": 13.14, "magnetic_order": "ferromagnetic", "kind_of_order_is_decided_in_this_method": false, "net_moment_μB_per_formula_unit": 3.0, "dimensions_of_bonding": 3, "is_polar": false, "nearest_neighbours_Å": {"Mg–F": 1.99, "Mo–F": 2.07, "Na–F": 2.31}, "neighbours": {"Na": "6 F at 2.31 Å [NaF₆ octahedron]", "Mg": "6 F at 1.99 Å [MgF₆ octahedron, angles 82 to 95°]", "Mo": "6 F at 2.07 Å [MoF₆ octahedron, angles 78 to 97°]", "F": "1 Mg at 1.99 Å, 1 Mo at 2.07 Å and 1 Na at 2.31 Å"}, "shortest_distances_of_other_pairs_Å": {"Mg–Mo": 3.12, "Na–Mg": 3.9, "Na–Mo": 3.9}, "lowest_mixture_of_other_formulas": [{"formula": "NaMoF4", "space_group": "P2_1/c", "share_of_atoms": 0.667, "formation_energy_eV_per_atom": -2.89, "structure_is_by_analogy": true}, {"formula": "MgF2", "space_group": "P4_2/mnm", "share_of_atoms": 0.333, "formation_energy_eV_per_atom": -3.849, "structure_is_from": "the Materials Project"}], "energy_above_that_mixture_meV_per_atom": 21}, "structure": {"cell": {"a": 5.398, "c": 9.376}, "sites": [["Na", "2b", 0, 0, 0], ["Mg", "2c", "1/3", "2/3", 0.25], ["Mo", "2d", "2/3", "1/3", 0.25], ["F", "12i", 0.0108, 0.3598, 0.139]], "relaxed_in": "r²SCAN+U (U = 2.7 eV on Mo)", "before_relaxation": {"source": "a calculated one from the Alexandria database", "space_group": "P-31c", "cell": {"a": 5.492, "c": 9.658}, "sites": [["Na", "2b", 0, 0, 0], ["Mg", "2c", "1/3", "2/3", 0.25], ["Mo", "2d", "2/3", "1/3", 0.25], ["F", "12i", 0.0114, 0.3612, 0.14]]}}, "notes_on_the_results": {"notes": ["The lowest orders that were compared lie within 1 meV per magnetic atom of each other, so in this method the crystal would order only below about 10 K, if at all, unless other pairs of spins couple more strongly.", "Through its 6 F, Na shares corners with 6 Mg and 6 Mo. Through its 6 F, Mg shares edges with 3 Mo, and corners with 6 Na. Through its 6 F, Mo shares edges with 3 Mg, and corners with 6 Na.", "The magnetic order is undecided, since the lowest states are too close to rank with confidence.", "Occupations of the d shells' natural orbitals, out of 1 for each spin, with U = 2.7 eV on Mo: Mo, majority 0.99 × 2, 0.98, 0.23 × 2 and minority 0.20 × 2, 0.09 × 2, 0.08.", "The band gap is direct, at Γ. Both edges of the gap belong to the majority spin."]}, "run_times": {"relaxation_and_ground_state": ["The learned potential PET-MAD, first guess at the structure, which DFT may not use (18 atoms): 11 s on 4 vCPUs (AMD EPYC).", "r²SCAN+U single point, 5 runs (18 atoms, spin-polarised): from 13 s to 24 s (both of those: 48 k-points, light settings) on 4 vCPUs (Intel Xeon), summing to 90 s.", "r²SCAN+U single point, 6 runs (spin-polarised): from 10 s (36 atoms, 24 k-points, light settings) to 26 s (18 atoms, 196 k-points) on 16 vCPUs (Intel Xeon), summing to 1.8 min.", "r²SCAN+U relaxation (18 atoms, 48 k-points, spin-polarised, 7 steps): 13 s on 16 vCPUs (Intel Xeon).", "r²SCAN+U single point (18 atoms, 48 k-points, light settings): 18 s on 4 vCPUs (Intel Xeon).", "r²SCAN+U single point with band energies, 2 runs (18 atoms, 196 k-points, spin-polarised): 11 s (bands at 9 k-points) and 17 s (bands at 52 k-points) on 16 vCPUs (Intel Xeon).", "Together these used 48 vCPU-minutes."]}}